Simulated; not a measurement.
{"fragment": "AlH(CH3)2", "formula": "AlC2H7", "covered_by": "Cl*, 14 in the cell, or 10.0 a nm²", "face": "Al₃Ti(110)", "about": "Part of a network of reactions for the thermal atomic layer deposition of Al3Ti on itself. The slab was cut from the crystal at rev-vdW-DF2's lattice (a = 3.833, c = 8.610 Å), and is 8.1 Å thick, with its lowest 57% of atoms held and Al outermost. In rev-vdW-DF2 it had the lowest surface energy of 23 endings of 9 low-index faces that aren't polar, each in its smallest cell, at chemical potentials midway between those of the film's equilibria with its two neighbouring solids. In rev-vdW-DF2's tests of this slab with Cl, CO and an adatom, a finer k-mesh than the energies' moved an energy of adsorption by up to 0.03 eV (1.9%), a wider cell (where the site was the same) by 0.007 eV (0.5%), and more held layers by 0.07 eV (4.5%), where the percentages are of those energies' mean size.", "method": "Plane-wave PAW DFT in our DFT code. rev-vdW-DF2 made the structures and vibrations, from starts that learned potentials proposed, and r²SCAN+rVV10, optB88-vdW and RPBE are single points on those structures. optB88-vdW is close kin to rev-vdW-DF2, so their agreement shows little. RPBE has no dispersion, so it binds large fragments too weakly, to the slab and to each other. A star marks what is adsorbed. Energies are electronic, with no zero-point energy unless they say so. PET-MAD ran with D3 dispersion. The slab is Al66Ti18, with its lowest 48 atoms held, in a cell of 1.40 nm² by 27.5 Å, with a dipole correction. Its k-mesh is 2×2 shifted for structures and 3×3 shifted for energies, which are extrapolated from a Gaussian smearing of 0.2 eV. Each energy had a search for lower electronic states. rev-vdW-DF2's also tested for a magnet, and the other methods have spin only where it found one. In a bond or a structure the slab's atoms are marked (s) and the layer's (l), and z is from the slab's highest atom under the layer alone. Atoms count as bonded within 1.22 times the sum of their covalent radii plus 0.1 Å, and hollows of different stacking aren't told apart. Wavenumbers are with the slab held still, so by the reduced mass the stretch of a bond to one of its atoms is too low, by up to about half where that atom is much the lighter. The layer is held still too, so the stretch of a heavy atom's bond to one of its light atoms can be several times too low. The layer's copies are spectators, and whatever the equation names is added to them. Every structure has that same count, which stay whole on the slab but are arranged anew, and its energy is taken against the layer alone, as its own search arranged it, which needn't be the lowest way. What is added can squeeze the spectators into the rest of a small cell, which can cost more than on a wide face at this coverage. Only a metal atom that is added, bare or in a complex, may bond to spectators, and not if one of its ligands is their like. Any other bond to one counts as another species, and so as another step. Whether such a layer would form, or last at a process's temperature, isn't tested here.", "the_layer_alone_in_rev-vdW-DF2": {"copies_by_their_bonds": {"Cl to 2 Al": 10, "Cl to 2 Al and 1 Ti": 4}, "it_rebuilds_the_face": "It moves atoms of the slab by up to about 1.5 Å."}, "known_errors": ["Against 9 binding energies of H, O and small molecules on Ru, Rh and Ir, derived from measurements, the mean absolute error was 0.33 eV (29% of the mean size) in rev-vdW-DF2, 0.49 (43%) in r²SCAN+rVV10, 0.33 (29%) in optB88-vdW and 0.29 (25%) in RPBE. In rev-vdW-DF2, all of them were too strong. RPBE's error is mostly that of NH₃ and two alkanes, which it binds too weakly or not at all. In rev-vdW-DF2, 7 differences between them of over 0.2 eV (0.61 on average) were 25% off, and 100% had the right sign. So rev-vdW-DF2 missed our pass mark (0.2 eV and 25%, with differences under 50% off and 85% right in sign). Trends between faces are barely tested. No measured case had a halogen, a precursor or a large ligand, or was on Mo or a compound.", "In all 26 whole reactions that were checked against tabulated enthalpies (of metal halides, carbonyls and RuO₄), all four methods put the way from the gaseous precursor to the film too far uphill, by a mean 1.6 to 1.9 eV a molecule (47% to 57% of the mean size). Their spread doesn't show this error, and how it's shared among the steps is unknown.", "That check is of clean faces. Among spectators only two values were checked, water's binding among O on Ru and CO's barrier to burning among O on Rh (with 0.44 of a layer, against the measured 0.5), and the mean absolute error was 0.18 eV (20% of the mean size) in rev-vdW-DF2, 0.33 (37%) in r²SCAN+rVV10, 0.18 (21%) in optB88-vdW and 0.27 (30%) in RPBE. These are too few for a pass.", "A lower arrangement may exist. A fragment that is no step's reactant has seldom had such a start.", "Of 161 random states and tops on covered faces, a search twice as long from another seed found one lower by over 0.1 eV for 29 (18%), by 1.12 eV at most, and only a higher one for 25. It found one for 1 of the 2 that had none.", "In 14 random cases with no spin in the narrower cells, VASP's r²SCAN+rVV10 gave the saddles' heights over their two ends within 0.008 eV of this program's on average (1.0% of their mean size), and 0.04 eV at worst."], "search": "The learned potential PET-MAD relaxed 112 starts, and then 144 changes to the lowest. The starts brought the free molecule down onto the layer or into a hole in it, or took its poses from the clean face, so a lower form may lie behind a barrier. Some were set aside, as one of the slab's atoms left its site (41 starts); a spectator rose out of contact with the slab (7 starts); it broke up (2 starts). Another learned potential relaxed the lowest again. DFT relaxed 5 of the proposed structures.", "reaction": "AlH(CH3)2(g) → AlH(CH3)2*", "its_energy_eV": {"covered": {"rev-vdW-DF2": -1.37, "r²SCAN+rVV10": -1.43, "optB88-vdW": -1.61, "RPBE": -0.43, "range": "1.18 eV, 98% of their mean size (0.24 eV without RPBE)", "signs": "agree"}, "clean": {"rev-vdW-DF2": -1.48, "r²SCAN+rVV10": -1.7, "optB88-vdW": -1.43, "RPBE": -0.81}}, "rise_from_the_clean_face_eV": {"rev-vdW-DF2": 0.11, "r²SCAN+rVV10": 0.28, "optB88-vdW": -0.18, "RPBE": 0.38, "range": "0.56 eV, 236% of their mean size (0.46 eV without RPBE)", "signs": "differ"}, "in_rev-vdW-DF2": {"bonded": "H to 1 Al; Al to a spectator's Cl", "bonded_on_the_clean_face": "Al to 2 Al and 1 Ti; C to 1 Al; H to 1 Al", "bonds_to_the_slab_Å": {"H10–Al(s)": [1.7]}, "own_bonds_Å": {"Al1–C2": 1.96, "Al1–C6": 1.96, "Al1–H10": 1.71}, "bader_charge_e": 0.05, "bader_charges_e": {"Al1": 2.26, "C2": -0.71, "C6": -0.71}, "work_function_eV": {"the_layer_alone": 5.12, "with_it": 5.16}, "wavenumbers_cm-1": "74 89 104 116 125 143 148 173 217 558 579 631 673 682 707 721 785 1176 1185 1394 1396 1399 1405 1786 2934 2935 3001 3002 3024 3040", "to_the_nearest_spectators_Å": ["Al1–Cl(l) 2.44", "H4–Cl(l) 2.95", "Al1–Cl(l) 2.97"], "structure_Å": "Al1 0.00 0.00 2.46; C2 -0.62 1.60 3.41; H3 -1.29 1.28 4.23; H4 -1.19 2.30 2.78; H5 0.22 2.15 3.85; C6 0.38 -1.72 3.32; H7 1.35 -1.68 3.83; H8 -0.40 -1.93 4.07; H9 0.40 -2.57 2.62; H10 -0.45 -0.07 0.81; Al(s) -0.54 0.47 -0.79; Cl(l) 2.16 0.66 1.54; Cl(l) 0.48 3.99 1.02; Cl(l) -2.82 -0.86 2.09"}, "notes": ["AlH(CH3)2* is bound differently on the clean face (Al to 2 Al and 1 Ti; C to 1 Al; H to 1 Al), so the two faces' values are of unlike states."], "doubts": ["Some of these results are doubtful; see the notes after them."], "notes_on_the_results": {"doubts": ["AlH(CH3)2*, with the layer, moves an atom of the slab by about 2.03 Å, so it doesn't simply lie on the face as that was cut.", "In rev-vdW-DF2 1 of 5 starts of AlH(CH3)2* didn't stay as they were. The lowest of those moved an atom of the surface by 2.1 Å, 0.00 eV above the given state.", "In rev-vdW-DF2 2 of 6 starts of AlH(CH3)2* on the clean face didn't stay as they were. The lowest of those became AlH(CH3)* + CH3*, 0.03 eV below the given state, which may be short-lived."]}, "run_times": ["a search for a fragment's layers with the learned potential PET-MAD (108 atoms): 3,457 s on 16 vCPUs (AMD EPYC).", "anneals by molecular dynamics, and relaxations with a learned potential, and not DFT (98 atoms): 117 s on one shared H100.", "relaxations with a learned potential, and not DFT, 2 runs (98 to 108 atoms): 1 to 2 s each on one shared H100.", "rev-vdW-DF2 relaxation of a slab in our DFT code, 8 runs (98 to 108 atoms): 88 to 228 s each on 16 vCPUs (AMD EPYC, Intel Xeon).", "rev-vdW-DF2 single point on a slab in our DFT code, with a search for lower electronic states, 4 runs (98 to 108 atoms): 44 to 500 s each on 16 vCPUs (AMD EPYC, Intel Xeon).", "a search for a fragment's poses with the learned potential PET-MAD (94 atoms): 1,845 s on 16 vCPUs (Intel Xeon).", "a search for a fragment's poses among spectators with the learned potential PET-MAD (108 atoms): 1,612 s on 16 vCPUs (Intel Xeon).", "r²SCAN+rVV10 single point on a slab in our DFT code, with a search for lower electronic states, 2 runs (98 to 108 atoms): 136 to 164 s each on 16 vCPUs (AMD EPYC).", "optB88-vdW single point on a slab in our DFT code, with a search for lower electronic states, 2 runs (98 to 108 atoms): 49 to 65 s each on 16 vCPUs (AMD EPYC, Intel Xeon).", "RPBE single point on a slab in our DFT code, with a search for lower electronic states, 2 runs (98 to 108 atoms): 48 to 136 s each on 16 vCPUs (Intel Xeon).", "rev-vdW-DF2 force constants of an adsorbate by finite differences in our DFT code, 2 runs (108 atoms): 503 to 515 s each on 16 vCPUs (AMD EPYC)."]}